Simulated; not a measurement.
{"formula": "OsAs2", "space_group": "Pnnm", "property": "lattice thermal conductivity", "of": {"temperature_K": 600}, "method": {"name": "the phonons' Boltzmann equation with three-phonon, four-phonon and isotope scattering, and wave-like tunnelling between branches, on forces from r²SCAN", "program": "The DFT code, phono3py 4.13 and FourPhonon 1.3, with our own scripts for the force constants", "known_error": "In our test of r²SCAN near 300 K on 44 crystals that are bonded in three dimensions, it lay typically 13% above single crystals' measured values and 50% above polycrystals', and one in ten was off by a factor of 2."}, "notes": ["The conductivity is a mean over directions, for the perfect lattice as it is at 0 K, whether or not that survives to this temperature.", "The force constants were fitted to the forces in 156 randomly displaced supercells, with Born charges found by perturbation theory with r²SCAN.", "The strongest bonds set the cubic forces' share, which says little of a loosely held atom.", "The carriers' medians are weighted by the heat that each mode carries, and that of the free path needn't be the product of the other two. These medians follow whichever modes still carry the heat, so more scattering can raise them.", "Branches are counted from the lowest at each wavevector.", "The phonons' mesh has 2,079 wavevectors, and a listed mode's share of the heat is that of all its equivalent wavevectors together. The modes nearest Γ also stand for the longer waves that the mesh misses, so their shares, and those of the lowest frequencies, depend on the mesh.", "Tunnelling between branches is in the conductivity, and is left out of the shares of the heat and of the medians.", "The grains' walls are taken to scatter every phonon. The values by axis within one grain include tunnelling.", "Wavevectors q are in the reciprocal axes of the conventional cell.", "The values leave out spin–orbit coupling."], "values": {"conductivity_W_per_m_K": 14, "conductivity_by_axis_W_per_m_K": {"a": 13, "b": 14, "c": 14}, "isotopically_pure_conductivity_W_per_m_K": 14, "conductivity_in_100_nm_grains_W_per_m_K": 9.4, "conductivity_by_axis_within_one_100_nm_grain_W_per_m_K": {"a": 8.4, "b": 9.6, "c": 10}, "frequency_below_which_heat_is_carried_in_100_nm_grains_cm-1": {"50%": 114, "90%": 213}, "percent_of_heat_by_the_lowest_three_branches_in_100_nm_grains": 57, "lattice_thermal_diffusivity_mm2_per_s": 5.9, "isochoric_heat_capacity_MJ_per_m3_K": 2.38, "heat_carriers": {"median_free_path_nm": 29, "median_speed_km_per_s": 2.8, "median_lifetime_ps": 10, "percent_of_heat_capacity_that_carries_half_the_heat": 3.0}, "frequency_below_which_heat_is_carried_cm-1": {"50%": 94, "90%": 204}, "percent_of_heat_by_frequency_cm-1": {"0 to 25": 5, "25 to 50": 18, "50 to 75": 15, "75 to 100": 15, "100 to 125": 13, "125 to 150": 11, "150 to 175": 6, "175 to 200": 5, "200 to 225": 6, "over 225": 5}, "percent_of_heat_by_branch": {"1": 25, "2": 19, "3": 24, "4": 7, "5": 5, "6": 2, "7 to 18": 17}, "modes_that_carry_the_most_heat": [{"branch": 1, "at": "q = (0, 0, 1/21)", "equivalent_wavevectors": 2, "frequency_cm-1": 15, "speed_km_per_s": 2.8, "lifetime_ps": 420, "percent_of_heat": 1.6}, {"branch": 3, "at": "q = (0, 1/9, 1/21)", "equivalent_wavevectors": 4, "frequency_cm-1": 43, "speed_km_per_s": 5.5, "lifetime_ps": 54, "percent_of_heat": 1.5}, {"branch": 3, "at": "q = (1/11, 0, 0)", "equivalent_wavevectors": 2, "frequency_cm-1": 32, "speed_km_per_s": 5.6, "lifetime_ps": 92, "percent_of_heat": 1.5}, {"branch": 2, "at": "q = (1/11, 1/9, 0)", "equivalent_wavevectors": 4, "frequency_cm-1": 29, "speed_km_per_s": 3.5, "lifetime_ps": 120, "percent_of_heat": 1.3}, {"branch": 3, "at": "q = (1/11, 1/9, 1/21)", "equivalent_wavevectors": 8, "frequency_cm-1": 56, "speed_km_per_s": 5.6, "lifetime_ps": 25, "percent_of_heat": 1.2}, {"branch": 1, "at": "q = (1/11, 1/9, 1/21)", "equivalent_wavevectors": 8, "frequency_cm-1": 30, "speed_km_per_s": 3.1, "lifetime_ps": 75, "percent_of_heat": 1.1}, {"branch": 3, "at": "q = (0, 0, 1/21)", "equivalent_wavevectors": 2, "frequency_cm-1": 27, "speed_km_per_s": 5.2, "lifetime_ps": 86, "percent_of_heat": 1.1}, {"branch": 3, "at": "q = (0, 1/9, 0)", "equivalent_wavevectors": 2, "frequency_cm-1": 38, "speed_km_per_s": 6.2, "lifetime_ps": 46, "percent_of_heat": 1.0}], "heat_capacity_weighted_anharmonic_linewidth_percent_of_frequency": 0.76, "cubic_forces_at_classical_thermal_displacements_percent_of_harmonic": 16, "four_phonon_percent_of_heat_carrying_phonons_scattering": 7, "tunnelling_percent_of_conductivity": 1}, "structure": {"cell": {"a": 5.42, "b": 6.208, "c": 3.041}, "sites": [["Os", "2a", 0, 0, 0], ["As", "4g", 0.171, 0.3664, 0]], "relaxed_in": "r²SCAN", "starting_structure": "a measured one from the Crystallography Open Database"}, "ground_state": {"method": "r²SCAN", "program": "dft", "energy_above_hull_meV_per_atom": 0, "magnetic_order": "none"}, "notes_on_the_results": {"notes": ["The conductivity would be 9% higher without four-phonon scattering, and 1% lower in the relaxation-time approximation.", "Our own correction for the longest sound waves, which phono3py's mesh samples poorly, gives 7% of the conductivity.", "By the fitted force constants, the lowest optical mode at Γ is 136 cm⁻¹, moving the atoms mostly along c, with 61% of its kinetic energy on Os and 39% on As; and the lowest mode of the waves that double the cell, at q = (0, 1/2, 0), is 78 cm⁻¹, moving the atoms mostly along c, with 54% of its kinetic energy on Os and 46% on As. A mode can be low because its atoms are heavy, so these shares needn't show which atom is held most loosely.", "A separate calculation of its harmonic spectrum, by frozen waves, found no imaginary mode at its own wavevectors.", "The remaining notes are on the crystal's structure and ground state.", "At its size, the gap in r²SCAN is typically 20 to 40% too narrow, by our tests, and can be under half the real one."]}, "run_times": {"this_property": ["Drawing of randomly displaced supercells: 2 s on 4 vCPUs (AMD EPYC).", "r²SCAN single point, 158 runs: from 11 s (18 atoms, 18 k-points) to 43 s (30 atoms, 18 k-points) on 4 vCPUs (AMD EPYC), summing to 56 min.", "r²SCAN single point, 2 runs (30 atoms, 3×3×3 k-mesh): 13 to 27 s each on 16 vCPUs.", "r²SCAN DFPT permittivity and Born charges with their ground state (6 atoms, 224 k-points, further k-points of its own for the field's response): 44 s on 16 vCPUs (Intel Xeon).", "phono3py and FourPhonon, phonon Boltzmann transport with three-phonon scattering and randomly sampled four-phonon processes, after a fit of force constants to given forces (6 atoms, 2,079 three-phonon q-points): 3.7 min on 16 vCPUs (Intel Xeon).", "Together these used 5.1 vCPU-hours."]}}